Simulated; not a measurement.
{"material": "amorphous Mg₂Nd₂O₅ on GaAs", "family": "amorphous insulators on silicon, germanium and other cubic channels", "design": {"channel": "GaAs", "host": "Mg", "guest": "Nd", "share": 0.5, "nitrogen": 0}, "what": "one periodic stack of amorphous Mg₂Nd₂O₅ and GaAs(001), with two interfaces", "formula": "Ga48Mg30Nd30As40O87", "method": "A stack is periodic, with two abrupt interfaces on GaAs(001), and has no native oxide, interlayer, hydrogen or fixed charge. Both of the channel's faces end in Ga. The insulator has just enough extra anions to take the electrons of the faces' cut bonds. The insulator was melted and quenched between the faces by the learned potential PET-MAD, with every mass set to 25 u, under restraints that keep the channel whole, its back bonds free of anions, the anions apart and the film unpolarised. Then r²SCAN relaxed it for up to about eight steps at one k-point, with the channel's inner planes held, and lined up the two sides by the potentials at their atoms. The insulator's edges are medians over 6 cells of the glass alone, which PET-MAD quenched and r²SCAN relaxed. They are from PBE0 with 1/ε∞ of exact exchange, in one snapshot of PET-MAD's zero-point and 300 K vibrations. The channel's edges are HSE06's at r²SCAN's lattice, with the valence edge raised as spin–orbit coupling raises r²SCAN's. The code is our DFT code, but for the channel's lattice and spin–orbit shift and the glass's ε∞, which are VASP's.", "check_against_measurements": {"summary": "This method failed its check, against internal photoemission from one group on 12 channels and photoemission from seven groups on silicon. Between channels, a change in the insulator's conduction edge over the channel's valence edge was 0.68 eV off (root mean square), where 0.5 was allowed and predicting no change gives 0.70. A change of insulator was 0.69 eV off for electrons, against 0.64, and 0.87 for holes, against 0.92. Without silica, both were about twice as far off as predicting no change. Against internal photoemission, the conduction edges of insulators other than silica lay 0.5 eV too low on silicon, on average, and 0.5 eV too high on germanium. Barriers for holes were 0.7 eV too high on average, and Al₂O₃'s and HfO₂'s on silicon 0.9 to 2.3 eV too high. Nine of the alloy channels weren't compared, SiGe among them. The channel's gap, which the barrier for electrons subtracts, is unchecked, as are the density, the permittivity and the bonds.", "properties": {}}, "known_limit": "Where our DFT code holds a lanthanide's 4f shell in the core, it uses pslibrary's PAW files with an added f projector. That projector was set by agreement with VASP, so a repeat in VASP isn't wholly independent.", "caveats": ["The potential feels no long-range field, and it sets where the ions near the interface end up, and so the interface's dipole. Melting eight pairs again in r²SCAN moved their mean barriers by up to 0.7 eV, and the standard errors leave that out.", "A stack has a gap if r²SCAN gives it over 0.3 eV at its one k-point. The others are averaged in, and the mean is unsound if they are the majority.", "The learned potential treated Nd as La. DFT has Nd with its 4f shell in the core, so the edges leave out any 4f levels.", "By our own rule, a cell is partly crystallised if its cations' strongest Bragg peak is over half a perfect crystal's. Glassy ones have 0.15 to 0.4 of it, and some lie between.", "The hybrid's gaps of these glasses can miss those of real films by about 2 eV either way. Silica's is 9.9 eV against a measured 8.9 (Afanas'ev and Stesmans, 2000)."], "this_stack": {"electron_barrier_ev": 1.868, "hole_barrier_ev": 2.137, "r2scan_gap_at_one_k_point_ev": 1.623}, "mean_of_all_stacks": {"electron_barrier_ev": 1.772, "hole_barrier_ev": 2.231, "percent_with_a_gap": 90.0}, "partly_crystallised": false, "strongest_bragg_peak_of_the_cations": 0.32, "mean_atom_of_the_channel_faces": {"bonds_to_insulator_anions": 2.0, "bonds_to_insulator_cations": 0.125, "bonds_along_the_face": 0.0, "share_with_under_four_bonds": 0.0}, "largest_force_left_ev_angstrom": 0.148, "quench_ps": 14.4, "structure_from_learned_potential": {"lattice_angstrom": [[11.336, 0.0, 0.0], [0.0, 11.336, 0.0], [0.0, 0.0, 32.971]], "sites_fractional": [["Ga", 0.025, 0.0071, 0.4162], ["Ga", 0.2099, 0.2371, 0.4326], ["Ga", 0.0078, 0.507, 0.4197], ["Ga", 0.2824, 0.7838, 0.4297], ["Ga", 0.4935, 0.0021, 0.4349], ["Ga", 0.7878, 0.2962, 0.4252], ["Ga", 0.4919, 0.4851, 0.4431], ["Ga", 0.8083, 0.8081, 0.4311], ["As", 0.1285, 0.3728, 0.3821], ["As", 0.3741, 0.1365, 0.3927], ["As", 0.1473, 0.875, 0.3802], ["As", 0.3771, 0.6171, 0.3938], ["As", 0.6263, 0.3907, 0.3899], ["As", 0.8785, 0.1343, 0.3846], ["As", 0.6376, 0.8894, 0.3908], ["As", 0.8793, 0.6449, 0.3869], ["Ga", 0.0027, 0.252, 0.3408], ["Ga", 0.2636, 0.0133, 0.3424], ["Ga", 0.0073, 0.7552, 0.3416], ["Ga", 0.2568, 0.5042, 0.3441], ["Ga", 0.504, 0.2557, 0.3464], ["Ga", 0.7525, 0.006, 0.343], ["Ga", 0.5041, 0.7487, 0.3476], ["Ga", 0.7511, 0.5088, 0.3444], ["As", 0.125, 0.125, 0.3009], ["As", 0.375, 0.375, 0.3009], ["As", 0.125, 0.625, 0.3009], ["As", 0.375, 0.875, 0.3009], ["As", 0.625, 0.125, 0.3009], ["As", 0.875, 0.375, 0.3009], ["As", 0.625, 0.625, 0.3009], ["As", 0.875, 0.875, 0.3009], ["Ga", 0.0, 0.0, 0.2579], ["Ga", 0.25, 0.25, 0.2579], ["Ga", 0.0, 0.5, 0.2579], ["Ga", 0.25, 0.75, 0.2579], ["Ga", 0.5, 0.0, 0.2579], ["Ga", 0.75, 0.25, 0.2579], ["Ga", 0.5, 0.5, 0.2579], ["Ga", 0.75, 0.75, 0.2579], ["As", 0.125, 0.375, 0.2149], ["As", 0.375, 0.125, 0.2149], ["As", 0.125, 0.875, 0.2149], ["As", 0.375, 0.625, 0.2149], ["As", 0.625, 0.375, 0.2149], ["As", 0.875, 0.125, 0.2149], ["As", 0.625, 0.875, 0.2149], ["As", 0.875, 0.625, 0.2149], ["Ga", 0.0, 0.25, 0.1719], ["Ga", 0.25, 0.0, 0.1719], ["Ga", 0.0, 0.75, 0.1719], ["Ga", 0.25, 0.5, 0.1719], ["Ga", 0.5, 0.25, 0.1719], ["Ga", 0.75, 0.0, 0.1719], ["Ga", 0.5, 0.75, 0.1719], ["Ga", 0.75, 0.5, 0.1719], ["As", 0.125, 0.125, 0.1289], ["As", 0.375, 0.375, 0.1289], ["As", 0.125, 0.625, 0.1289], ["As", 0.375, 0.875, 0.1289], ["As", 0.625, 0.125, 0.1289], ["As", 0.875, 0.375, 0.1289], ["As", 0.625, 0.625, 0.1289], ["As", 0.875, 0.875, 0.1289], ["Ga", 0.9988, 0.9998, 0.084], ["Ga", 0.2431, 0.2557, 0.0861], ["Ga", 0.0032, 0.4963, 0.0846], ["Ga", 0.2491, 0.7496, 0.0851], ["Ga", 0.4985, 0.0008, 0.0865], ["Ga", 0.7523, 0.2474, 0.0839], ["Ga", 0.5037, 0.4969, 0.0846], ["Ga", 0.7492, 0.7512, 0.0882], ["As", 0.1234, 0.3728, 0.0362], ["As", 0.369, 0.1301, 0.0456], ["As", 0.1216, 0.8692, 0.0398], ["As", 0.3758, 0.6246, 0.0419], ["As", 0.6281, 0.3693, 0.0385], ["As", 0.8747, 0.1235, 0.0379], ["As", 0.6255, 0.873, 0.0443], ["As", 0.8684, 0.6231, 0.0453], ["Ga", 0.0121, 0.2255, 0.9904], ["Ga", 0.2363, 0.0166, 0.0022], ["Ga", 0.9738, 0.7535, 0.9999], ["Ga", 0.2752, 0.4852, 0.9967], ["Ga", 0.4781, 0.2598, 0.9988], ["Ga", 0.7576, 0.9798, 0.9979], ["Ga", 0.5226, 0.7296, 0.001], ["Ga", 0.7359, 0.5191, 0.9984], ["O", 0.1119, 0.1079, 0.4485], ["Nd", 0.3663, 0.9149, 0.5237], ["Mg", 0.4695, 0.8986, 0.6367], ["O", 0.0822, 0.4101, 0.7877], ["Mg", 0.569, 0.7625, 0.4718], ["Nd", 0.3048, 0.7663, 0.9276], ["O", 0.0693, 0.7058, 0.7135], ["O", 0.8497, 0.7546, 0.6691], ["Nd", 0.3958, 0.6437, 0.8281], ["O", 0.2839, 0.8569, 0.7248], ["O", 0.3934, 0.1036, 0.8709], ["O", 0.2504, 0.078, 0.5397], ["O", 0.6034, 0.6027, 0.9769], ["O", 0.8945, 0.8187, 0.883], ["Mg", 0.4191, 0.7247, 0.7307], ["Nd", 0.5138, 0.4047, 0.7625], ["O", 0.7226, 0.4899, 0.6457], ["O", 0.7762, 0.6456, 0.5622], ["Nd", 0.7835, 0.9621, 0.6733], ["Nd", 0.2416, 0.6702, 0.6033], ["O", 0.9336, 0.9039, 0.4507], ["O", 0.4322, 0.3147, 0.6521], ["Mg", 0.2956, 0.4151, 0.5144], ["O", 0.6643, 0.8062, 0.8693], ["O", 0.3954, 0.3854, 0.8254], ["O", 0.7546, 0.3509, 0.749], ["Nd", 0.1047, 0.3718, 0.6229], ["Nd", 0.7327, 0.1612, 0.7887], ["Mg", 0.9497, 0.9598, 0.7817], ["O", 0.4808, 0.2244, 0.578], ["Mg", 0.3886, 0.4541, 0.6822], ["O", 0.4949, 0.5654, 0.7102], ["O", 0.0908, 0.8609, 0.7973], ["O", 0.9102, 0.6505, 0.7878], ["O", 0.9112, 0.2949, 0.6076], ["O", 0.8076, 0.5304, 0.9492], ["Nd", 0.2957, 0.1859, 0.9222], ["Mg", 0.9026, 0.7457, 0.7318], ["Nd", 0.573, 0.2399, 0.5163], ["Mg", 0.308, 0.1933, 0.5773], ["O", 0.2402, 0.1041, 0.7111], ["O", 0.1282, 0.116, 0.9756], ["Mg", 0.8747, 0.3421, 0.5531], ["O", 0.092, 0.5413, 0.4648], ["Nd", 0.4377, 0.0085, 0.7292], ["O", 0.5992, 0.3603, 0.9076], ["O", 0.5096, 0.534, 0.5842], ["Nd", 0.126, 0.2247, 0.7539], ["O", 0.5632, 0.5904, 0.4788], ["O", 0.6393, 0.8625, 0.6221], ["O", 0.9506, 0.281, 0.9426], ["O", 0.2541, 0.5234, 0.6543], ["O", 0.1199, 0.8199, 0.6336], ["Mg", 0.4265, 0.3902, 0.5979], ["O", 0.023, 0.0005, 0.526], ["Mg", 0.1772, 0.766, 0.7583], ["Nd", 0.1561, 0.5114, 0.7257], ["O", 0.9418, 0.9286, 0.7234], ["O", 0.2046, 0.8039, 0.4783], ["O", 0.7287, 0.7342, 0.7387], ["O", 0.1483, 0.838, 0.89], ["O", 0.7274, 0.2284, 0.4704], ["O", 0.6818, 0.0045, 0.9496], ["Mg", 0.6687, 0.8827, 0.7572], ["Mg", 0.0052, 0.7007, 0.6554], ["O", 0.787, 0.9212, 0.8004], ["Nd", 0.7574, 0.7389, 0.9285], ["Nd", 0.0107, 0.2183, 0.8627], ["Mg", 0.1618, 0.6488, 0.5027], ["O", 0.6621, 0.0281, 0.7295], ["O", 0.8639, 0.8662, 0.9786], ["O", 0.3481, 0.8529, 0.592], ["O", 0.4393, 0.552, 0.8955], ["Nd", 0.653, 0.6743, 0.6753], ["Nd", 0.2239, 0.9791, 0.8381], ["O", 0.7495, 0.0752, 0.5519], ["O", 0.3099, 0.3778, 0.7298], ["O", 0.5309, 0.8029, 0.7848], ["O", 0.2711, 0.3624, 0.571], ["Nd", 0.0006, 0.4892, 0.9321], ["O", 0.3817, 0.0226, 0.7954], ["Nd", 0.0383, 0.7011, 0.8485], ["Nd", 0.5195, 0.9477, 0.8445], ["Nd", 0.1278, 0.9357, 0.6924], ["O", 0.5031, 0.8228, 0.6903], ["Nd", 0.8126, 0.3416, 0.6763], ["O", 0.2211, 0.5602, 0.9508], ["O", 0.7434, 0.7686, 0.4802], ["Mg", 0.0307, 0.3883, 0.4909], ["O", 0.7117, 0.398, 0.542], ["Nd", 0.0166, 0.9494, 0.9259], ["O", 0.4947, 0.1608, 0.956], ["Nd", 0.8548, 0.0853, 0.4951], ["O", 0.5341, 0.2142, 0.7816], ["O", 0.8939, 0.4074, 0.4471], ["O", 0.9277, 0.019, 0.6257], ["O", 0.5975, 0.5286, 0.8158], ["O", 0.0312, 0.3678, 0.6909], ["Mg", 0.2166, 0.3939, 0.8299], ["O", 0.4429, 0.0615, 0.6561], ["O", 0.2128, 0.2114, 0.8146], ["O", 0.6708, 0.0807, 0.8546], ["O", 0.9434, 0.5248, 0.8667], ["O", 0.4251, 0.8516, 0.4491], ["Mg", 0.1211, 0.1482, 0.5078], ["O", 0.3918, 0.3852, 0.9722], ["Mg", 0.2788, 0.4894, 0.9012], ["O", 0.0561, 0.735, 0.5398], ["O", 0.2165, 0.576, 0.8535], ["O", 0.0008, 0.6981, 0.9492], ["Mg", 0.4717, 0.6145, 0.5342], ["O", 0.9699, 0.2397, 0.5172], ["Nd", 0.8811, 0.4442, 0.802], ["O", 0.8944, 0.0671, 0.8883], ["O", 0.0444, 0.5803, 0.6147], ["Mg", 0.3175, 0.1813, 0.6653], ["O", 0.9471, 0.484, 0.5317], ["Mg", 0.545, 0.1857, 0.6339], ["O", 0.4397, 0.3792, 0.4812], ["O", 0.5303, 0.7834, 0.5295], ["Mg", 0.9542, 0.621, 0.5671], ["O", 0.9733, 0.1289, 0.7908], ["O", 0.1394, 0.0839, 0.8899], ["Mg", 0.0453, 0.8549, 0.4975], ["Mg", 0.68, 0.5096, 0.5887], ["O", 0.3006, 0.5904, 0.5294], ["O", 0.1967, 0.1626, 0.6224], ["Mg", 0.3914, 0.1976, 0.818], ["O", 0.7141, 0.171, 0.6464], ["Mg", 0.8258, 0.1413, 0.6022], ["O", 0.8179, 0.2874, 0.8421], ["O", 0.2926, 0.6424, 0.7659], ["Nd", 0.7154, 0.1984, 0.9094], ["Nd", 0.1016, 0.9888, 0.5907], ["Mg", 0.5309, 0.4314, 0.8609], ["O", 0.5142, 0.0465, 0.4877], ["Nd", 0.7045, 0.8415, 0.5606], ["Mg", 0.7923, 0.947, 0.8604], ["O", 0.1905, 0.3039, 0.4837], ["O", 0.4997, 0.8104, 0.9533], ["Nd", 0.7139, 0.6973, 0.8111], ["O", 0.3691, 0.8183, 0.8634], ["Nd", 0.7761, 0.5492, 0.4969], ["Mg", 0.5048, 0.9868, 0.9577], ["O", 0.1841, 0.3492, 0.89], ["O", 0.318, 0.969, 0.9563], ["Mg", 0.5224, 0.4784, 0.9417]]}, "structure_after_r2scan": {"lattice_angstrom": [[11.336, 0.0, 0.0], [0.0, 11.336, 0.0], [0.0, 0.0, 32.971]], "sites_fractional": [["Ga", 0.0215, 0.9994, 0.4189], ["Ga", 0.2067, 0.2277, 0.4347], ["Ga", 0.9998, 0.4979, 0.4221], ["Ga", 0.2827, 0.777, 0.4313], ["Ga", 0.4923, 0.9944, 0.4369], ["Ga", 0.7838, 0.2786, 0.4296], ["Ga", 0.4909, 0.476, 0.4445], ["Ga", 0.8068, 0.7988, 0.4339], ["As", 0.1259, 0.3676, 0.3842], ["As", 0.372, 0.1296, 0.394], ["As", 0.1454, 0.8695, 0.3822], ["As", 0.3767, 0.6112, 0.3948], ["As", 0.6266, 0.3807, 0.3921], ["As", 0.8802, 0.1295, 0.3856], ["As", 0.6393, 0.8872, 0.3925], ["As", 0.8784, 0.6401, 0.3878], ["Ga", 0.0012, 0.25, 0.3414], ["Ga", 0.2601, 0.0095, 0.3434], ["Ga", 0.0056, 0.7522, 0.3423], ["Ga", 0.2534, 0.5006, 0.345], ["Ga", 0.5011, 0.2514, 0.3473], ["Ga", 0.7521, 0.0048, 0.3437], ["Ga", 0.5043, 0.7474, 0.3487], ["Ga", 0.7482, 0.5046, 0.3457], ["As", 0.125, 0.125, 0.3009], ["As", 0.375, 0.375, 0.3009], ["As", 0.125, 0.625, 0.3009], ["As", 0.375, 0.875, 0.3009], ["As", 0.625, 0.125, 0.3009], ["As", 0.875, 0.375, 0.3009], ["As", 0.625, 0.625, 0.3009], ["As", 0.875, 0.875, 0.3009], ["Ga", 0.0, 0.0, 0.2579], ["Ga", 0.25, 0.25, 0.2579], ["Ga", 0.0, 0.5, 0.2579], ["Ga", 0.25, 0.75, 0.2579], ["Ga", 0.5, 0.0, 0.2579], ["Ga", 0.75, 0.25, 0.2579], ["Ga", 0.5, 0.5, 0.2579], ["Ga", 0.75, 0.75, 0.2579], ["As", 0.125, 0.375, 0.2149], ["As", 0.375, 0.125, 0.2149], ["As", 0.125, 0.875, 0.2149], ["As", 0.375, 0.625, 0.2149], ["As", 0.625, 0.375, 0.2149], ["As", 0.875, 0.125, 0.2149], ["As", 0.625, 0.875, 0.2149], ["As", 0.875, 0.625, 0.2149], ["Ga", 0.0, 0.25, 0.1719], ["Ga", 0.25, 0.0, 0.1719], ["Ga", 0.0, 0.75, 0.1719], ["Ga", 0.25, 0.5, 0.1719], ["Ga", 0.5, 0.25, 0.1719], ["Ga", 0.75, 0.0, 0.1719], ["Ga", 0.5, 0.75, 0.1719], ["Ga", 0.75, 0.5, 0.1719], ["As", 0.125, 0.125, 0.1289], ["As", 0.375, 0.375, 0.1289], ["As", 0.125, 0.625, 0.1289], ["As", 0.375, 0.875, 0.1289], ["As", 0.625, 0.125, 0.1289], ["As", 0.875, 0.375, 0.1289], ["As", 0.625, 0.625, 0.1289], ["As", 0.875, 0.875, 0.1289], ["Ga", 0.9974, 0.0005, 0.0836], ["Ga", 0.242, 0.2553, 0.0853], ["Ga", 0.0022, 0.497, 0.084], ["Ga", 0.2483, 0.7501, 0.0841], ["Ga", 0.4973, 0.0013, 0.0855], ["Ga", 0.7511, 0.2471, 0.083], ["Ga", 0.5004, 0.498, 0.0837], ["Ga", 0.747, 0.7536, 0.0881], ["As", 0.1195, 0.3718, 0.036], ["As", 0.3636, 0.1253, 0.0449], ["As", 0.1149, 0.8674, 0.0397], ["As", 0.3752, 0.6273, 0.0406], ["As", 0.6193, 0.3651, 0.0388], ["As", 0.8723, 0.12, 0.0378], ["As", 0.6252, 0.8733, 0.0437], ["As", 0.8636, 0.6236, 0.0467], ["Ga", 0.0063, 0.2223, 0.9894], ["Ga", 0.2281, 0.0126, 0.0003], ["Ga", 0.9621, 0.7537, 0.9996], ["Ga", 0.268, 0.4885, 0.9962], ["Ga", 0.463, 0.261, 0.9971], ["Ga", 0.7525, 0.9793, 0.9952], ["Ga", 0.5254, 0.7326, 0.9986], ["Ga", 0.7307, 0.5157, 0.0011], ["O", 0.1129, 0.0967, 0.4505], ["Nd", 0.3632, 0.9021, 0.5228], ["Mg", 0.4602, 0.8737, 0.6349], ["O", 0.0683, 0.3914, 0.7874], ["Mg", 0.5691, 0.7493, 0.4744], ["Nd", 0.3029, 0.7535, 0.9252], ["O", 0.054, 0.6769, 0.7143], ["O", 0.8396, 0.7339, 0.6693], ["Nd", 0.387, 0.6334, 0.826], ["O", 0.2658, 0.8272, 0.721], ["O", 0.3849, 0.078, 0.8707], ["O", 0.2545, 0.0632, 0.5408], ["O", 0.609, 0.6061, 0.9755], ["O", 0.902, 0.819, 0.8803], ["Mg", 0.3824, 0.682, 0.7188], ["Nd", 0.484, 0.3992, 0.7667], ["O", 0.7197, 0.4711, 0.6484], ["O", 0.7749, 0.6274, 0.5637], ["Nd", 0.7746, 0.9397, 0.6753], ["Nd", 0.2284, 0.6504, 0.6037], ["O", 0.9299, 0.8982, 0.4548], ["O", 0.424, 0.2882, 0.652], ["Mg", 0.2913, 0.4024, 0.517], ["O", 0.6681, 0.7933, 0.8719], ["O", 0.3807, 0.3972, 0.828], ["O", 0.7791, 0.3215, 0.7477], ["Nd", 0.1033, 0.3501, 0.6243], ["Nd", 0.7218, 0.1472, 0.7892], ["Mg", 0.9437, 0.9414, 0.7831], ["O", 0.4875, 0.2091, 0.5776], ["Mg", 0.379, 0.4248, 0.6831], ["O", 0.4859, 0.5363, 0.7099], ["O", 0.088, 0.8428, 0.7972], ["O", 0.8991, 0.6332, 0.7886], ["O", 0.9148, 0.2744, 0.6091], ["O", 0.8169, 0.5095, 0.9557], ["Nd", 0.2761, 0.1702, 0.9178], ["Mg", 0.8894, 0.7223, 0.7323], ["Nd", 0.5632, 0.2347, 0.5142], ["Mg", 0.3117, 0.1783, 0.5784], ["O", 0.2285, 0.0762, 0.7109], ["O", 0.1224, 0.1148, 0.9737], ["Mg", 0.8706, 0.3239, 0.555], ["O", 0.0855, 0.5298, 0.4671], ["Nd", 0.4194, 0.9639, 0.7263], ["O", 0.599, 0.3629, 0.9083], ["O", 0.5097, 0.5178, 0.5857], ["Nd", 0.128, 0.2061, 0.7535], ["O", 0.5619, 0.5772, 0.4814], ["O", 0.6352, 0.8393, 0.6263], ["O", 0.9431, 0.2809, 0.9428], ["O", 0.248, 0.5109, 0.6585], ["O", 0.114, 0.7964, 0.6351], ["Mg", 0.4298, 0.372, 0.599], ["O", 0.0296, 0.9849, 0.5304], ["Mg", 0.1639, 0.7429, 0.757], ["Nd", 0.1428, 0.4896, 0.7249], ["O", 0.9261, 0.9043, 0.7255], ["O", 0.2073, 0.7938, 0.4809], ["O", 0.716, 0.7182, 0.7394], ["O", 0.1456, 0.8217, 0.8889], ["O", 0.7262, 0.1995, 0.4734], ["O", 0.6665, 0.0379, 0.9537], ["Mg", 0.6633, 0.8677, 0.7602], ["Mg", 0.9955, 0.6784, 0.6559], ["O", 0.7792, 0.9167, 0.8017], ["Nd", 0.7892, 0.6984, 0.9218], ["Nd", 0.009, 0.1959, 0.8562], ["Mg", 0.1628, 0.6355, 0.5037], ["O", 0.6442, 0.0041, 0.7285], ["O", 0.8551, 0.8636, 0.9745], ["O", 0.3291, 0.8397, 0.5904], ["O", 0.428, 0.5536, 0.8962], ["Nd", 0.644, 0.6539, 0.6779], ["Nd", 0.2254, 0.955, 0.8381], ["O", 0.7705, 0.0216, 0.56], ["O", 0.298, 0.3541, 0.732], ["O", 0.5356, 0.7892, 0.7923], ["O", 0.2711, 0.3476, 0.5735], ["Nd", 0.9992, 0.4777, 0.9297], ["O", 0.3848, 0.0024, 0.7935], ["Nd", 0.0323, 0.6935, 0.847], ["Nd", 0.5198, 0.9278, 0.8452], ["Nd", 0.101, 0.9181, 0.6918], ["O", 0.4805, 0.7867, 0.687], ["Nd", 0.8146, 0.3183, 0.6762], ["O", 0.2094, 0.5547, 0.9493], ["O", 0.7438, 0.7509, 0.4824], ["Mg", 0.0247, 0.3728, 0.4924], ["O", 0.7066, 0.3797, 0.5425], ["Nd", 0.0139, 0.9371, 0.9231], ["O", 0.4547, 0.1617, 0.9547], ["Nd", 0.8558, 0.0622, 0.5016], ["O", 0.5348, 0.2192, 0.7874], ["O", 0.8846, 0.3984, 0.4501], ["O", 0.9509, 0.0001, 0.637], ["O", 0.5844, 0.5241, 0.8158], ["O", 0.0309, 0.3421, 0.6911], ["Mg", 0.2061, 0.3839, 0.8285], ["O", 0.439, 0.0363, 0.6559], ["O", 0.2147, 0.2009, 0.8144], ["O", 0.6627, 0.0736, 0.8548], ["O", 0.8989, 0.5583, 0.8754], ["O", 0.4265, 0.8424, 0.451], ["Mg", 0.121, 0.1328, 0.5104], ["O", 0.3888, 0.3944, 0.9737], ["Mg", 0.27, 0.4812, 0.8992], ["O", 0.0588, 0.7172, 0.5425], ["O", 0.2001, 0.5688, 0.853], ["O", 0.992, 0.6904, 0.9501], ["Mg", 0.4691, 0.6028, 0.537], ["O", 0.9653, 0.2213, 0.5186], ["Nd", 0.8722, 0.4275, 0.7981], ["O", 0.8874, 0.0632, 0.8897], ["O", 0.0416, 0.5564, 0.6156], ["Mg", 0.3119, 0.1527, 0.6657], ["O", 0.9428, 0.4654, 0.5337], ["Mg", 0.5465, 0.1609, 0.635], ["O", 0.4362, 0.3691, 0.4827], ["O", 0.5272, 0.7731, 0.5318], ["Mg", 0.9526, 0.6024, 0.5681], ["O", 0.9796, 0.1089, 0.7909], ["O", 0.1314, 0.0644, 0.8858], ["Mg", 0.0461, 0.841, 0.5009], ["Mg", 0.6792, 0.4912, 0.591], ["O", 0.2973, 0.5761, 0.5326], ["O", 0.1947, 0.1451, 0.6217], ["Mg", 0.3899, 0.1682, 0.8171], ["O", 0.72, 0.1454, 0.6482], ["Mg", 0.8455, 0.1112, 0.6075], ["O", 0.8191, 0.278, 0.8413], ["O", 0.2809, 0.6161, 0.7642], ["Nd", 0.7216, 0.1987, 0.9056], ["Nd", 0.1189, 0.966, 0.5927], ["Mg", 0.5233, 0.4289, 0.862], ["O", 0.5041, 0.0418, 0.4899], ["Nd", 0.7009, 0.8204, 0.5642], ["Mg", 0.7861, 0.9393, 0.8622], ["O", 0.1863, 0.2923, 0.4862], ["O", 0.4845, 0.8172, 0.9543], ["Nd", 0.7078, 0.6846, 0.8138], ["O", 0.3642, 0.805, 0.8617], ["Nd", 0.7721, 0.5334, 0.5], ["Mg", 0.4906, 0.993, 0.9548], ["O", 0.1663, 0.3409, 0.8889], ["O", 0.2976, 0.96, 0.9535], ["Mg", 0.5193, 0.4817, 0.9418]]}, "definitions": "The barrier for holes is the channel's valence edge less the insulator's, and that for electrons is the insulator's conduction edge less the channel's. By our own rule, the glass's valence edge passes over one filled level for every 20 anions, which in oxides usually puts it 0.2 to 0.7 eV under the highest, and with nitrogen can put it further. Its conduction edge passes over up to as many empty levels that are spread over fewer than ten atoms.", "run_times": ["r²SCAN and HSE06 on the channel's crystal in our DFT code (8 atoms): 46 s on 16 vCPUs (Intel Xeon).", "melt, quench and vibrations of the glass with PET-MAD, 6 runs (108 atoms): 1,228 to 2,062 s each on 4 vCPUs (AMD EPYC, Intel Xeon).", "r²SCAN relaxation of the glass in our DFT code, 6 runs (108 atoms): 171 to 742 s each on 16 vCPUs (AMD EPYC, Intel Xeon).", "levels of the glass in our DFT code, once with HSE06 and twice with dielectric-dependent PBE0, 6 runs (108 atoms): 230 to 869 s each on 16 vCPUs (AMD EPYC, Intel Xeon).", "melt and quench of the insulator on the channel with PET-MAD, 10 runs (235 atoms): 1,196 to 2,361 s each on 16 vCPUs (AMD EPYC).", "r²SCAN relaxation of the stack in our DFT code, 10 runs (235 atoms): 392 to 679 s each on 16 vCPUs (AMD EPYC, Intel Xeon)."]}